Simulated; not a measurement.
{"formula": "Ba3Sr4Sn4", "space_group": "Immm", "property": "relaxed structure and formation energy", "method": {"name": "r²SCAN", "program": "dft", "known_error": "On alloys and other crystals with few anions or none in our tests, it missed measured formation enthalpies by 0.05 eV per atom and volumes by 1.5% on average. Its competing phases and elements may have used any of our builds. Put on one zero, their energies agreed within 0.13 meV per atom in nine of ten, but about one magnetic run in fifty ended in another state."}, "notes": ["A learned potential took the relaxation's first steps, and DFT finished it. No distortion of lower symmetry was looked for, except any that an order of spins or orbitals brings, so the crystal may be unstable against one.", "The values with spin–orbit coupling rest on a further run, with no atom moved. All the others leave it out.", "The hull is built from a list of measured and predicted phases of these elements, in the same method. Most of those were relaxed by a learned potential and then loosely by DFT, which in a few left the potential's cell as it was.", "A label such as Ba1 counts that element's sites, in the structure's order.", "The formation energy is relative to bcc Ba, fcc Sr (ferromagnetic in r²SCAN, unlike the real metal; the moments lower that metal by about 8 meV per Sr atom) and grey Sn.", "Our list of phases has no other structure of this formula, so none was compared."], "caution": "Some of these results are doubtful; see the notes after them.", "structure": {"cell": {"a": 5.522, "b": 8.72, "c": 18.664}, "sites": [["Ba", "2a", 0, 0, 0], ["Ba", "4j", 0.5, 0, 0.3961], ["Sr", "8l", 0, 0.2856, 0.3262], ["Sn", "4h", 0, 0.1749, 0.5], ["Sn", "4i", 0, 0, 0.2065]], "relaxed_in": "r²SCAN", "before_relaxation": {"source": "a calculated one from the Alexandria database", "space_group": "Immm", "cell": {"a": 5.555, "b": 8.718, "c": 18.698}, "sites": [["Ba", "2a", 0, 0, 0], ["Ba", "4j", 0.5, 0, 0.3955], ["Sr", "8l", 0, 0.2852, 0.326], ["Sn", "4h", 0, 0.1765, 0.5], ["Sn", "4i", 0, 0, 0.2055]]}}, "values": {"formation_energy_eV_per_atom": -0.745, "energy_above_hull_meV_per_atom": 47, "cohesive_energy_eV_per_atom": 3.14, "band_gap_eV": 0.23, "gap_is_direct": false, "least_direct_gap_eV": 0.38, "density_g_per_cm3": 4.57, "volume_Å3_per_atom": 40.85, "magnetic_order": "none", "formation_energy_with_spin_orbit_eV_per_atom": -0.746, "band_gap_with_spin_orbit_eV": 0.22, "least_direct_gap_with_spin_orbit_eV": 0.34, "dimensions_of_bonding": 3, "is_polar": false, "nearest_neighbours_Å": {"Sn–Sn": 3.05, "Sr–Sn": 3.35, "Ba–Sn": 3.7}, "neighbours": {"Ba1": "6 Sn (2 at 3.85 and 4 at 3.96 Å), 8 Sr at 4.65 Å and 4 Ba at 4.77 Å", "Ba2": "4 Sn at 3.70 Å, 3 Ba (1 at 3.88 and 2 at 4.77 Å) and 6 Sr (4 at 3.94 and 2 at 4.55 Å) [4 more Sn at 4.49 to 4.76 Å]", "Sr": "4 Sn (1 at 3.35, 1 at 3.38 and 2 at 3.39 Å), 3 Sr (1 at 3.74 and 2 at 4.01 Å) and 5 Ba (2 at 3.94, 1 at 4.55 and 2 at 4.65 Å)", "Sn1": "1 Sn at 3.05 Å, 2 Sr at 3.38 Å and 6 Ba (4 at 3.70 and 2 at 3.96 Å)", "Sn2": "6 Sr (2 at 3.35 and 4 at 3.39 Å) and 1 Ba at 3.85 Å [2 more Ba at 4.49 Å]"}, "lowest_mixture_of_other_formulas": [{"formula": "BaSrSn", "space_group": "Pnma", "share_of_atoms": 0.818, "formation_energy_eV_per_atom": -0.791, "structure_is_by_analogy": true}, {"formula": "SrSn", "space_group": "Cmcm", "share_of_atoms": 0.182, "formation_energy_eV_per_atom": -0.795, "structure_is_from": "the Materials Project"}], "energy_above_that_mixture_meV_per_atom": 47}, "notes_on_the_results": {"notes": ["With a gap as narrow as this crystal's, r²SCAN can put the wrong valley lowest, as it does in Ge.", "No moments survive from a start with parallel spins.", "The band gap is indirect, from Γ to the zone-boundary point k = (0, 0, 1). The least direct gap lies at the zone-boundary point k = (0, 0.5, 0.5). Here k is in the reciprocal axes of the conventional cell.", "In r²SCAN, a gap as narrow as this crystal's is often half the real one, or less."]}, "run_times": {"relaxation_and_ground_state": ["The learned potential PET-MAD, first guess at the structure, which DFT may not use (11 atoms): 14 s on 4 vCPUs (AMD EPYC).", "r²SCAN single point, 4 runs (11 atoms, 24 k-points): from 8 s (light settings) to 20 s (spin-polarised) on 4 vCPUs (AMD EPYC), summing to 49 s.", "r²SCAN relaxation, 2 runs (11 atoms): 9 s (96 k-points, 2 steps) and 14 s (48 k-points, 7 steps) on 16 vCPUs (AMD EPYC).", "r²SCAN single point with band energies (11 atoms, 48 k-points, bands at 63 k-points): 10 s on 16 vCPUs (AMD EPYC).", "r²SCAN single point with band energies, 2 runs (11 atoms, 48 k-points): 15 s (bands at 11 k-points) and 23 s (bands at 26 k-points) on 4 vCPUs (AMD EPYC).", "r²SCAN+SOC single point with band energies (11 atoms, 24 k-points, bands at 9 k-points): 11 s on 16 vCPUs (AMD EPYC).", "Together these used 18 vCPU-minutes."]}}